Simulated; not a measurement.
{"formula": "Nb6RuAl", "space_group": "Pm-3", "property": "optical response and colour of a metal", "method": {"name": "r²SCAN", "program": "dft", "known_error": "In our tests on 21 metals, its reflectance near 633 nm missed the measured one by 4 percentage points in the median, but by 19 to 28 in copper, TiN and AuAl₂, and in an earlier test by 38 in VN."}, "notes": ["The spectrum is that of independent particles, without local fields or spin–orbit coupling. The free electrons' damping isn't calculated, but taken as 0.1 eV. The transitions between bands are smeared by 0.1 eV, and their lifetimes, which would smooth peaks and dips, are left out.", "A reflectance is a flat surface's at normal incidence, and the colour is that of its mirror reflection in daylight. They and ε are means over polarisations. The film is free-standing and has that mean ε, and the sunlight is AM1.5G. The sphere is far smaller than the wavelength, and a value for a range is a mean over photon energy.", "The lowest plasmon is taken as the first energy at which ε₁ rises through zero with an ε₂ under 2, or under 5 if that zero is sharp. The strongest peak of energy loss can lie far higher. Over 8 eV ε₁ often grazes zero, so the plasmon can be many eV wide, and another zero could have counted. Its energy hasn't been tested against measurement."], "values": {"unscreened_plasma_energy_of_free_electrons_eV": 3.49, "lowest_plasmon_eV": 20.92, "interband_onset_eV": null, "reflectance_percent": {"450 nm": 61, "550 nm": 66, "633 nm": 70, "650 nm": 71}, "permittivity_at_633_nm": {"ε1": -14, "ε2": 34}, "interband_ε2": {"0.5 eV": 111, "0.75 eV": 83, "1 eV": 63, "1.25 eV": 61, "1.5 eV": 57, "2 eV": 33, "3 eV": 20, "5 eV": 11}, "plasmonic_quality_−ε1/ε2_at_633_nm": 0.42, "colour_CIELAB": {"L*": 85, "a*": 1, "b*": 4, "C*": 5}, "sunlight_absorbed_by_an_opaque_piece_percent": 32, "daylight_through_a_10_nm_film_percent": 13, "absorption_of_a_small_sphere_in_water_um2_per_um3": {"400 to 700 nm": 10, "700 to 1350 nm": 2.4}, "mean_interband_ε2_from_800_to_2500_nm": 71}, "structure": {"cell": {"a": 5.157}, "sites": [["Nb", "6f", 0.2456, 0, 0.5], ["Ru", "1a", 0, 0, 0], ["Al", "1b", 0.5, 0.5, 0.5]], "relaxed_in": "r²SCAN", "starting_structure": "a calculated one from the Alexandria database"}, "ground_state": {"method": "r²SCAN", "program": "dft", "energy_above_hull_meV_per_atom": 0, "magnetic_order": "none"}, "notes_on_the_results": {"notes": ["The mean ε₁ first rises through zero at 0.44 eV, but with an ε₂ of 135 that is too damped to count as a plasmon. The lowest zero that is sharp, or has little loss, is the plasmon at 20.92 eV.", "The mean ε₂ of the transitions between bands is already over 1 at 0.3 eV, the lowest energy that is looked at, so no onset is given. A clear window, in which it stays under 1 just above the plasmon, is looked for only where the plasmon lies under 5 eV.", "The absorption of a small sphere of it in water has no strong, clear peak between 0.5 and 5 eV, but rises to 50 μm² per μm³ by 5 eV. The sphere's plasmon needs ε₁ near −3.5 and a small ε₂."]}, "run_times": {"this_property": ["r²SCAN single point with independent-particle optics (8 atoms, 432 k-points, 126 bands, k·p interpolation between the k-points): 45 s on 4 vCPUs (AMD EPYC)."]}}